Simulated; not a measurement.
{"formula": "RhPd12Pt3", "space_group": "P4/mmm", "property": "Bader charges", "method": {"name": "r²SCAN, with Bader's analysis of the density", "program": "our DFT code", "known_error": "In our tests on over 100 crystals, our DFT code's and VASP's mean charges of an element differed by 0.01 e in the median, and by about 0.3 e at most, in perchlorates, where our DFT code's match a calculation with all the electrons."}, "notes": ["Sites are numbered by element in the order of the structure's list, and are given only where an element's atoms differ by 0.05 e or more.", "A Bader charge is not an oxidation state: in a salt it's usually smaller, and in an alloy it also counts how the atoms share the space.", "Our own script averages the atoms' charges, and gives any maximum of the density on a bond between two like atoms of a non-metal or metalloid to those atoms.", "Electrons between the atoms, as in an electride, count as an atom's unless the density has a maximum there.", "The values leave out spin–orbit coupling.", "The remaining notes are on the crystal's structure and ground state.", "The magnetic orders were compared without spin–orbit coupling, which is strong on Rh, and can change which is lowest.", "r²SCAN can give a metal moments that are too large, or that the real one lacks, and can choose the wrong order."], "values": {"mean_charges_e": {"Rh": 0.13, "Pd": 0.05, "Pt": -0.23}, "charges_of_unlike_sites_e": {"Pd1": -0.02, "Pd2": 0.08, "Pd3": 0.07, "Pd4": 0.02, "Pd5": 0.08}, "mean_basin_volumes_Å3": {"Rh": 14.8, "Pd": 14.5, "Pt": 16.9}}, "structure": {"cell": {"a": 3.908, "c": 15.662}, "sites": [["Rh", "1a", 0, 0, 0], ["Pd", "1c", 0.5, 0.5, 0], ["Pd", "1d", 0.5, 0.5, 0.5], ["Pd", "2h", 0.5, 0.5, 0.2484], ["Pd", "4i", 0, 0.5, 0.1229], ["Pd", "4i", 0, 0.5, 0.3748], ["Pt", "1b", 0, 0, 0.5], ["Pt", "2g", 0, 0, 0.2498]], "relaxed_in": "r²SCAN", "starting_structure": "a calculated one from the Alexandria database"}, "ground_state": {"method": "r²SCAN", "program": "our DFT code", "energy_above_hull_meV_per_atom": 22, "magnetic_order": "ferromagnetic"}, "run_times": {"this_property": ["Our DFT code, r²SCAN single point with Bader charges (16 atoms, 1,152 k-points, spin-polarised): 2.3 min on 16 vCPUs (Intel Xeon)."]}}